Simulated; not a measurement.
{"formula": "Mg3Pt2Ga3", "space_group": "Cmcm", "property": "orbital make-up of the electronic states", "method": {"name": "r²SCAN, with Löwdin's projections of the states", "program": "our DFT code", "known_error": "In our tests on 61 crystals, our DFT code and VASP agreed within 0.05 eV on a centre and 1 point on a share nine times in ten, but another choice of orbitals often changes a share by 10 to 60% of itself, and typically moves a centre by 0.1 eV, or by 0.3 for an early metal's d and 0.7 for a metal's p."}, "notes": ["Our DFT code projects the states on free atoms' orbitals, made orthogonal by Löwdin's method, and our own script averages over energy, so counts and shares are approximate.", "A shell's centre is the mean energy of the middle 80% of its filled states, over all its element's atoms, and its marks are the means around their 10% and 90% points. Its count includes its share of the bonds, so a formally empty shell has one too.", "Energies are from the Fermi level, and states are counted down to −12 eV, or −17 for Ga 4s and Ga 4p. A shell may have gaps between its marks, so its centre is a mean and needn't be a level. Weight in a distant band can pull a mark far out, and the centre too.", "Densities of states are of both spins, and are converged to about 5%, except beside narrow peaks and in dips. Those at the Fermi level are averaged over about 0.1 eV, so beside a steep edge they take in its tail.", "The rest of the states lies in shells that aren't named, such as most elements' outer s, or in no orbital, as between the atoms. Most metals' empty p shells aren't projected on, so their neighbours' counts and shares take in part of that weight.", "These states are calculated without spin–orbit coupling, which would split Pt 5d."], "values": {"filled_shells": {"Pt 5d": {"electrons_per_atom": 9.2, "centre_eV": -3.77, "lower_mark_eV": -5.2, "upper_mark_eV": -2.3}, "Ga 4s": {"electrons_per_atom": 1.4, "centre_eV": -6.57, "lower_mark_eV": -9.2, "upper_mark_eV": -1.7}, "Ga 4p": {"electrons_per_atom": 2.7, "centre_eV": -3.24, "lower_mark_eV": -6.9, "upper_mark_eV": -0.5}}, "states_at_the_fermi_level_per_eV_per_atom": 0.35, "mean_states_per_eV_per_atom_in_ranges_from_the_fermi_level": {"−1.5 to 0 eV": 0.37, "−0.3 to 0 eV": 0.35, "0 to 0.3 eV": 0.32, "0 to 1.5 eV": 0.3}, "shares_at_the_fermi_level_percent": {"Ga 4p": 58, "Pt 5d": 14, "Ga 4s": 7, "the rest": 20}, "states_at_the_fermi_level_per_eV_per_atom_of_its_element": {"Pt 5d": 0.2, "Ga 4s": 0.069, "Ga 4p": 0.54}}, "structure": {"cell": {"a": 3.998, "b": 9.706, "c": 14.707}, "sites": [["Mg", "4c", 0, 0.1495, 0.25], ["Mg", "8f", 0, 0.4324, 0.1165], ["Pt", "8f", 0, 0.2833, 0.6141], ["Ga", "4c", 0, 0.8692, 0.25], ["Ga", "8f", 0, 0.1297, 0.0303]], "relaxed_in": "r²SCAN", "starting_structure": "a calculated one from the Alexandria database"}, "ground_state": {"method": "r²SCAN", "program": "our DFT code", "energy_above_hull_meV_per_atom": 59, "magnetic_order": "none"}, "notes_on_the_results": {"notes": ["Within 1.5 eV of the Fermi level the density of states, per eV and atom and averaged over about 0.1 eV, is highest (0.43) at −0.40 eV. Within 1.5 eV of the Fermi level it is lowest (0.25) at +0.50 eV."]}, "run_times": {"this_property": ["Our DFT code, r²SCAN single point with density of states (16 atoms, 300 k-points, 1,620-point k-mesh for the density of states): 45 s on 16 vCPUs (AMD EPYC)."]}}